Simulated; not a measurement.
{"formula": "In2H2Te2SO11", "space_group": "C2/c", "property": "refractive index and optical absorption", "method": {"name": "r²SCAN+rVV10 by independent particles, moved to HSE06's gap, without excitons, local fields, phonons or spin–orbit coupling", "program": "dft", "known_error": "In our tests on 54 crystals with direct gaps over 1.2 eV, it missed the refractive index measured below the gap by 3% on average, while Abbe numbers were about a quarter too high, and absorption near the edge was often only half the measured."}, "notes": ["If p, d or f levels of Te form a band edge, spin–orbit coupling mixes them, which can brighten a weak or forbidden transition, though not one that parity forbids, and can shrink the spread between polarisations.", "Coordinates of k are in the reciprocal axes of the conventional cell.", "The remaining notes are on the crystal's structure and ground state.", "The gap in r²SCAN+rVV10 is typically 20 to 30% too narrow, by our tests."], "values": {"refractive_index_at_long_wavelengths": 1.85, "electronic_permittivity": 3.43, "refractive_index_at_589_nm": 1.89, "refractive_index_at_589_nm_by_polarisation": {"along b": 1.87, "at 31° from a": 1.89, "at 49° from c": 1.9}, "birefringence_at_long_wavelengths": 0.028, "birefringence_at_589_nm": 0.032, "abbe_number": 36, "onset_of_direct_absorption_at_1_per_μm_eV": 5.26, "onset_above_band_gap_eV": 0.15, "onset_of_direct_absorption_at_10_per_μm_eV": 5.7, "direct_absorption_at_589_nm_per_μm": 0, "efficiency_of_an_ideal_solar_cell_0.5_μm_thick_by_direct_absorption_percent": 0.0}, "structure": {"cell": {"a": 17.527, "b": 6.757, "c": 16.488, "beta": 108}, "sites": [["In", "8f", 0.1736, 0.2266, 0.0423], ["In", "8f", 0.2161, 0.0679, 0.272], ["H", "8f", 0.0155, 0.4191, 0.1457], ["H", "8f", 0.0872, 0.0668, 0.1337], ["Te", "8f", 0.0853, 0.3766, 0.5659], ["Te", "8f", 0.1364, 0.416, 0.8185], ["S", "8f", 0.0797, 0.0758, 0.3878], ["O", "8f", 0.008, 0.0349, 0.8865], ["O", "8f", 0.0581, 0.4772, 0.6628], ["O", "8f", 0.0598, 0.387, 0.0012], ["O", "8f", 0.0647, 0.2928, 0.3837], ["O", "8f", 0.1076, 0.0132, 0.3156], ["O", "8f", 0.1449, 0.0431, 0.4699], ["O", "8f", 0.1443, 0.0911, 0.1436], ["O", "8f", 0.1929, 0.483, 0.6068], ["O", "8f", 0.1941, 0.2527, 0.7637], ["O", "8f", 0.1998, 0.3767, 0.303], ["O", "8f", 0.2031, 0.3458, 0.9309]], "relaxed_in": "r²SCAN+rVV10", "starting_structure": "a measured one from the Crystallography Open Database"}, "ground_state": {"method": "r²SCAN+rVV10", "program": "dft", "energy_above_hull_meV_per_atom": 0, "magnetic_order": "none"}, "notes_on_the_results": {"notes": ["Every transition is moved up by 0.93 eV, which makes the least direct gap 5.19 eV, as in HSE06. The band gap in HSE06 is 5.11 eV, and without phonons nothing is absorbed between the two.", "The transition across r²SCAN+rVV10's least direct gap, at the zone-boundary point k = (1, 0, 0), is weak: its Kane energy 2|p|²/m is 0.39 eV, as a mean over polarisations. That is summed over the 2 transitions within about 0.03 eV of the lowest. The first transition at that point whose mean Kane energy is 1 eV or more lies 0.81 eV higher.", "Some polarisation reaches 1 per μm at 5.19 eV, and at 5.55 eV all of them do, a spread of 0.36 eV. The first polarisation lies nearly perpendicular to the bc plane and the last at 3° from c, 79° apart.", "Up to 12 eV, the mean ε₂, smoothed by 0.1 eV, has peaks of 4.1 at 6.6 eV and 3.0 at 11.7 eV.", "The onsets share the error of HSE06's gap. In our tests on crystals other than halides to which it gave 4 to 6 eV, HSE06 missed 14 measured band gaps by 0.4 eV on average, nearly always too narrow, and 28 edges of absorption by as much, either way."]}, "run_times": {"this_property": ["HSE06 single point with band energies (72 atoms, 9 k-points, bands at 5 k-points): 62 s on 32 vCPUs (Intel Xeon).", "r²SCAN+rVV10 single point with independent-particle optics (72 atoms, 25 k-points, 467 bands, k·p interpolation between the k-points): 2.1 min on 16 vCPUs (Intel Xeon).", "r²SCAN+rVV10 single point with independent-particle optics (72 atoms, 25 k-points, 1 k-point for the optics, 119 empty bands): 98 s on 16 vCPUs (Intel Xeon).", "Together these used 93 vCPU-minutes."]}}